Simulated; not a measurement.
{"formula": "Ca2Ti6O11N2", "space_group": "Cm", "property": "effective masses", "method": {"name": "r²SCAN without spin–orbit coupling or phonons, as the bare bands' conductivity masses, averaged over each edge's carriers at 300 K", "program": "The DFT code and BoltzTraP2 26.3.1", "known_error": "We have no test on bands as narrow as its holes', whose masses depend strongly on the functional, and whose real carriers often hop as small polarons, while in our tests the electrons' masses of 12 semiconductors were 8% off HSE06's."}, "notes": ["A carrier's mass is the harmonic mean over directions.", "The distance to the next band is the least at one k-point, among the states within 0.1 eV of the edge.", "A density-of-states mass gives the effective density of states at 300 K, and can lie under the conductivity mass where a band isn't parabolic.", "Coordinates of k are in the reciprocal axes of the conventional cell.", "The remaining notes are on the crystal's structure and ground state.", "The gap in r²SCAN is typically 20 to 30% too narrow, by our tests."], "caution": "The crystal's structure or ground state is in some doubt; see the notes after the results.", "values": {"electron_mass_mₑ": 2.5, "electron_masses_by_direction_mₑ": {"along b": 0.98, "at 2° from a": 10, "at 2° from the normal to the ab plane": 16}, "electron_density_of_states_mass_mₑ": 3.6, "effective_density_of_conduction_states_at_300_K_per_cm3": 1.7e+20, "conduction_bottom_at": "zone-boundary point k = (0, 0, 0.5)", "distance_to_the_next_conduction_band_eV": 0.17, "hole_mass_mₑ": 15, "hole_masses_by_direction_mₑ": {"normal to the ab plane": 12, "along a": 14, "along b": 20}, "hole_density_of_states_mass_mₑ": 10, "effective_density_of_valence_states_at_300_K_per_cm3": 8.5e+20, "valence_top_at": "Γ", "distance_to_the_next_valence_band_eV": 0.09}, "structure": {"cell": {"a": 14.866, "b": 3.724, "c": 9.449, "beta": 99.84}, "sites": [["Ca", "2a", 0, 0, 0], ["Ca", "2a", 0.0845, 0, 0.5439], ["Ti", "2a", 0.3082, 0, 0.0567], ["Ti", "2a", 0.3652, 0, 0.3818], ["Ti", "2a", 0.4203, 0, 0.7233], ["Ti", "2a", 0.6567, 0, 0.8847], ["Ti", "2a", 0.6896, 0, 0.2466], ["Ti", "2a", 0.7723, 0, 0.5852], ["O", "2a", 0.1827, 0, 0.925], ["O", "2a", 0.2325, 0, 0.242], ["O", "2a", 0.28, 0, 0.5523], ["O", "2a", 0.3824, 0, 0.9298], ["O", "2a", 0.4084, 0, 0.2163], ["O", "2a", 0.4658, 0, 0.5273], ["O", "2a", 0.5949, 0, 0.103], ["O", "2a", 0.6438, 0, 0.4112], ["O", "2a", 0.6786, 0, 0.6941], ["O", "2a", 0.7757, 0, 0.0641], ["O", "2a", 0.8292, 0, 0.3935], ["N", "2a", 0.5352, 0, 0.8248], ["N", "2a", 0.8809, 0, 0.714]], "relaxed_in": "r²SCAN", "starting_structure": "a calculated one from the Alexandria database"}, "ground_state": {"method": "r²SCAN", "program": "dft", "energy_above_hull_meV_per_atom": 82, "magnetic_order": "none"}, "notes_on_the_results": {"notes": ["The remaining notes are on the crystal's structure and ground state.", "Another structure of this formula, one from the Materials Project in space group Cm too but with its atoms arranged differently, lies 13 meV per atom below the crystal."]}, "run_times": {"this_property": ["r²SCAN single point with band energies, 5 runs (21 atoms, 48 k-points): from 12 s (bands at 69 k-points) to 1.9 min (bands at 320 k-points) on 16 vCPUs, summing to 5.3 min.", "BoltzTraP2, band interpolation and Boltzmann transport (21 atoms, 6 bands, 498 irreducible k-points): 7 s on 4 vCPUs (AMD EPYC).", "Together these used 85 vCPU-minutes."]}}